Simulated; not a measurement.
{"formula": "Au6GaSn2", "space_group": "C2/m", "property": "relaxed structure and formation energy", "method": {"name": "r²SCAN", "program": "dft", "known_error": "On alloys and other crystals with few anions or none in our tests, it missed measured formation enthalpies by 0.05 eV per atom and volumes by 1.5% on average. Its competing phases and elements may have used any of our builds. Put on one zero, their energies agreed within 0.13 meV per atom in nine of ten, but about one magnetic run in fifty ended in another state."}, "notes": ["A learned potential took the relaxation's first steps, and DFT finished it. No distortion of lower symmetry was looked for, except any that an order of spins or orbitals brings, so the crystal may be unstable against one.", "The values with spin–orbit coupling rest on a further run, with no atom moved. All the others leave it out.", "The hull is built from a list of measured and predicted phases of these elements, in the same method. Most of those were relaxed by a learned potential and then loosely by DFT, which in a few left the potential's cell as it was.", "In our tests the cohesive energies of 22 transition metals missed by 0.4 eV per atom on average, and a compound carries its elements' errors in proportion.", "The states at the Fermi level are averaged over about 0.1 eV.", "A label such as Au1 counts that element's sites, in the structure's order.", "The formation energy is relative to fcc Au, α-Ga and grey Sn.", "Our list of phases has no other structure of this formula, so none was compared.", "r²SCAN puts grey tin, the reference for Sn, about 0.1 eV per atom too far below white tin, the metal (against the real difference in Mehl et al., arXiv:2010.07168). So a metal's formation energy can be about 0.1 eV too high for each Sn atom, as our fit to measured intermetallics also finds, with a wide scatter. That changes its energy above the hull only where elemental Sn is a competing phase."], "structure": {"cell": {"a": 12.542, "b": 4.26, "c": 8.309, "beta": 120.04}, "sites": [["Au", "4i", 0.1157, 0, 0.807], ["Au", "4i", 0.2701, 0, 0.2937], ["Au", "4i", 0.3712, 0, 0.9546], ["Ga", "2a", 0, 0, 0], ["Sn", "4i", 0.1274, 0, 0.4665]], "relaxed_in": "r²SCAN", "before_relaxation": {"source": "a calculated one from the Alexandria database", "space_group": "C2/m", "cell": {"a": 12.645, "b": 4.442, "c": 8.23, "beta": 120.96}, "sites": [["Au", "4i", 0.119, 0, 0.8134], ["Au", "4i", 0.2721, 0, 0.2892], ["Au", "4i", 0.3751, 0, 0.9578], ["Ga", "2a", 0, 0, 0], ["Sn", "4i", 0.1304, 0, 0.4697]]}}, "values": {"formation_energy_eV_per_atom": -0.078, "energy_above_hull_meV_per_atom": 32, "cohesive_energy_eV_per_atom": 3.4, "band_gap_eV": 0.0, "states_at_fermi_level_per_eV_per_atom": 0.29, "unenhanced_sommerfeld_coefficient_mJ_per_K2_per_mol_of_atoms": 0.67, "density_g_per_cm3": 12.87, "volume_Å3_per_atom": 21.35, "magnetic_order": "none", "formation_energy_with_spin_orbit_eV_per_atom": -0.081, "band_gap_with_spin_orbit_eV": 0.0, "states_at_fermi_level_with_spin_orbit_per_eV_per_atom": 0.29, "dimensions_of_bonding": 3, "is_polar": false, "nearest_neighbours_Å": {"Au–Ga": 2.58, "Au–Sn": 2.74}, "neighbours": {"Au1": "1 Ga at 2.65 Å, 2 Sn at 2.74 and 2.91 Å and 5 Au (1 at 2.80, 2 at 2.86 and 2 at 2.91 Å)", "Au2": "3 Sn (2 at 2.76 and 1 at 2.80 Å), 4 Au (2 at 2.88 and 2 at 2.91 Å) and 1 Ga at 3.03 Å", "Au3": "2 Ga at 2.58 Å and 6 Au at 2.80 to 2.93 Å", "Ga": "8 Au (4 at 2.58, 2 at 2.65 and 2 at 3.03 Å) and 2 Sn at 3.37 Å", "Sn": "5 Au at 2.74 to 2.91 Å and 1 Ga at 3.37 Å"}, "shortest_distances_of_other_pairs_Å": {"Sn–Sn": 3.51}, "lowest_mixture_of_other_formulas": [{"formula": "AuSn", "space_group": "P6_3/mmc", "share_of_atoms": 0.444, "formation_energy_eV_per_atom": -0.13, "structure_is_from": "the Materials Project"}, {"formula": "Au3Ga2", "space_group": "Pnma", "share_of_atoms": 0.278, "formation_energy_eV_per_atom": -0.187, "structure_is_from": "Alexandria"}, {"formula": "Au", "share_of_atoms": 0.278}], "energy_above_that_mixture_meV_per_atom": 32}, "notes_on_the_results": {"notes": ["No lower state came from starting with parallel spins."]}, "run_times": {"relaxation_and_ground_state": ["The learned potential PET-MAD, first guess at the structure, which DFT may not use (9 atoms): 14 s on 4 vCPUs (AMD EPYC).", "r²SCAN single point, 2 runs (9 atoms): 14 s (192 k-points, light settings) and 16 s (60 k-points, spin-polarised) on 4 vCPUs (AMD EPYC).", "r²SCAN single point, 3 runs (9 atoms): from 8 s to 9 s (both of those: 192 k-points, spin-polarised, light settings) on 16 vCPUs (AMD EPYC), summing to 25 s.", "r²SCAN relaxation, 2 runs (9 atoms): 14 s (200 k-points, 6 steps) and 22 s (450 k-points, 5 steps) on 16 vCPUs (AMD EPYC).", "r²SCAN single point with band energies (9 atoms, 240 k-points, bands at 320 k-points): 21 s on 16 vCPUs (AMD EPYC).", "r²SCAN single point with density of states (9 atoms, 108 k-points, 864-point k-mesh for the density of states): 11 s on 16 vCPUs (AMD EPYC).", "r²SCAN+SOC single point with density of states (9 atoms, 108 k-points, 864-point k-mesh for the density of states): 31 s on 16 vCPUs (AMD EPYC).", "Together these used 36 vCPU-minutes."]}}